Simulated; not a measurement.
{"formula": "Ti3AlC4", "space_group": "Pm-3m", "property": "dilute substitutional solute", "of": {"solute": "P"}, "method": {"name": "r²SCAN supercell, relaxed in a fixed cell and corrected for its strain", "program": "dft", "known_error": "In pure non-magnetic metals, plain r²SCAN missed 22 measured heats of solution by 0.13 eV on average and up to 0.5, 32 changes of volume by 0.6 Å³ and up to 3.8, with transition metals' the worst, and 18 bindings with a vacancy by 0.07 eV and up to 0.2, and all three heats at saturation were 0.3 to 0.7 eV too high; no compound was checked."}, "notes": ["One atom of P took the place of one of C or Al or Ti in a supercell of 72 atoms that repeats every 9.6 Å, and the atoms were relaxed in the fixed cell. Each of four unlike sites was calculated.", "No site between the atoms was calculated. Each relaxation kept its starting symmetry, so a lower form with less would have been missed. Zero-point motion and the entropy of vibrations are left out.", "An element's sites are numbered in the order in which the structure lists them."], "caution": "Some of these results are doubtful; see the notes after them.", "structure": {"cell": {"a": 4.314}, "sites": [["Ti", "3c", 0, 0.5, 0.5], ["Al", "1a", 0, 0, 0], ["C", "1b", 0.5, 0.5, 0.5], ["C", "3d", 0.5, 0, 0]], "relaxed_in": "r²SCAN", "starting_structure": "an ordered model of a disordered alloy, made by putting other elements into a structure from the Materials Project or the Crystallography Open Database and relaxing it with the learned potential PET-OMat"}, "values": {"replaces": "C", "site": ["C", "3d", 0.5, 0, 0], "heat_of_solution_from_its_element_eV": -0.12, "chemical_potential_of_the_replaced_atom_for_that_heat_from_its_element_eV": 0.0, "heat_of_solution_at_saturation_eV": 0.99, "change_of_volume_Å3_per_solute_atom": 10.1, "strongest_binding_with_a_neighbouring_vacancy_that_is_not_rare_at_that_chemical_potential_eV": 0.0, "that_vacancy_is_of": "C"}, "ground_state": {"method": "r²SCAN", "program": "dft", "energy_above_hull_meV_per_atom": 233, "magnetic_order": "none"}, "notes_on_the_results": {"notes": ["Its heat of solution on C2 is −0.12 eV, counted from black P (space group Cmce; measured enthalpies usually start from red P or else from white P, which lies higher), so dissolving it gives off heat. That is for the growth of the host that favours the solute most, with a chemical potential, counted from the element at 0 K, of 0.00 eV for C, in equilibrium with solid Al₄C₃ from the Materials Project and solid TiC from the Materials Project. It would be 0.52 eV on C1, 0.76 eV on Al and 2.89 eV on Ti, in the growth that favours each. At saturation the heat on C2 is 0.99 eV, with chemical potentials, counted from the elements at 0 K, of −1.11 eV for P and 0.00 eV for C, in equilibrium with solid TiC from the Materials Project and solid AlP from the Materials Project. The higher that is, the less dissolves. The host lies 233 meV per atom above its competing phases, which set the chemical potentials. Its own atoms' are on average that much higher, and one element's may be several times that, which would shift the heats.", "Relaxing moves the nearest atoms: 4 Ti by 0.18 Å outwards on average; 2 Al by 0.23 Å outwards on average. By the cell's stress and the host's bulk modulus, each atom of P would swell the crystal by 10.1 Å³, or 100% of a mean atom's volume. For the fixed cell's strain, 0.07 eV has been taken off its energy there. For so large a misfit, larger cells changed the heats by up to 0.2 eV in our tests. No moment was put on the solute.", "Its binding energy with a vacancy of C2 at 3.05 Å is 0.00 eV, which is too little to tell from none. There the P, which is on C2, moves 0.14 Å towards the empty site. With other neighbours it is 0.11 eV for C1 at 3.05 Å. Each is counted from the solute and the vacancy in cells of their own, with every cell corrected for its strain. A lone vacancy takes −1.74 eV on C2, 1.42 eV on C1, 5.60 eV on Al and 7.38 eV on Ti, in the growth for which the heat of solution is given. A kind that takes over 0.3 eV more than the cheapest is rare, and its binding doesn't count.", "With a vacancy of Ti at 2.16 Å, the P moves over half way into the empty site, and the cell lies 9.18 eV under the two apart. That can part into other defects than those two, so it isn't counted as a binding, though it may be bound. With a vacancy of Al at 2.16 Å, the P moves over half way into the empty site, and the cell lies 7.21 eV under the two apart. That can part into other defects than those two, so it isn't counted as a binding, though it may be bound."]}, "run_times": {"this_property": ["Choice of a supercell: 2 s on 16 vCPUs (AMD EPYC).", "r²SCAN single point, 27 runs: from 17 s (8 atoms, 1,944 k-points) to 6.1 min (71 atoms, 6×6×6 k-mesh) on 16 vCPUs, summing to 53 min.", "r²SCAN relaxation in a fixed cell, 24 runs (3×3×3 k-mesh): from 18 s (71 atoms, 6 steps) to 6.1 min (71 atoms, 30 steps) on 16 vCPUs (AMD EPYC), summing to 27 min.", "Together these used 21 vCPU-hours.", "Its runs, timed or not, include those on the perfect crystal, but not any shared ones behind its elements' energies and its competing phases."]}}